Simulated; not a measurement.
{"formula": "Ba3CrTa2O9", "space_group": "C2/m", "property": "band gap", "method": {"name": "HSE06, without phonons or spin–orbit coupling, but for the values that name the coupling", "program": "dft", "known_error": "In our tests on 44 magnetic insulators of 3d metals, HSE06 missed the measured gap, mostly an edge of absorption, by 0.7 eV on average, and was usually too wide."}, "notes": ["Whether the gap is direct is judged in the zone of the magnetic cell, which is twice as large as the crystal's primitive cell and folds its bands.", "That is with the moments along c, and is only an estimate, since a magnet's band edges may be other states in the two methods.", "The remaining notes are on the crystal's structure and ground state.", "r²SCAN+U can choose the wrong magnetic order, or give one to a crystal that really has none.", "With a U, an order of the d orbitals can distort a crystal far more than it really does."], "caution": "The crystal's structure or ground state is in some doubt; see the notes after the results.", "structure": {"cell": {"a": 10.263, "b": 5.708, "c": 7.174, "beta": 93.49}, "sites": [["Ba", "2a", 0, 0, 0], ["Ba", "4i", 0.3308, 0, 0.6629], ["Cr", "2c", 0, 0, 0.5], ["Ta", "4i", 0.3385, 0, 0.1735], ["O", "2b", 0, 0.5, 0], ["O", "4e", 0.25, 0.25, 0], ["O", "4i", 0.1892, 0, 0.3179], ["O", "8j", 0.0769, 0.2537, 0.6778]], "relaxed_in": "r²SCAN+U (U = 1 eV on Cr)", "starting_structure": "a calculated one from the Open Quantum Materials Database"}, "values": {"band_gap_eV": 2.33, "gap_type": "indirect", "least_direct_gap_eV": 2.42, "band_gap_with_spin_orbit_eV": 2.26, "sizes_of_the_largest_moments_within_atomic_spheres_μB": {"Cr": 3.11}}, "ground_state": {"method": "r²SCAN+U", "program": "dft", "energy_above_hull_meV_per_atom": 14, "band_gap_eV": 1.22, "band_gap_with_spin_orbit_eV": 1.15, "magnetic_order": "antiferromagnetic"}, "notes_on_the_results": {"notes": ["The gap with spin–orbit coupling is HSE06's, less the 0.07 eV that the coupling takes from the gap in r²SCAN+U on this structure.", "The remaining notes are on the crystal's structure and ground state.", "The crystal's relaxation began in space group P-3m1 with 15 atoms in the primitive cell, and didn't keep that symmetry.", "The lowest calculated mixture of competing phases rests on the fitted energy of Cr, with which that metal's compounds are usually off by 0.1 eV for each of its atoms, and seldom by over 0.3. Alloys and other metal-rich compounds of Cr are left out in r²SCAN+U, and one of them might lower the mixture."]}, "run_times": {"this_property": ["HSE06 single point with band energies (30 atoms, 18 k-points, bands at 8 k-points, spin-polarised): 93 s on 16 vCPUs (AMD EPYC)."]}}